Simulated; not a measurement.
{"material": "amorphous SiO₂/largely crystalline HfO₂ with an oxide layer of 75% Ge and 25% Pa", "family": "dipole layers between amorphous silica and largely crystalline hafnia", "design": {"dopant": "Pa", "codopant": "Ge", "share": 75}, "added_cations_1e14_per_cm2": {"Ge": 5.44, "Pa": 1.81}, "method": "Learned potentials made this structure. NEP89 quenched the two films, and PET-MAD relaxed them, and then, with every mass set to 25 u, melted the middle of the stack at 5000 K, held it at 3200 K for 4.5 ps, cooled it to 1400 K in 9 ps and then to 100 K, and relaxed it. r²SCAN at 500 eV (PAW, Γ point, dipole correction) then relaxed it for up to 12 steps, towards 0.12 eV/Å. Atoms tagged 0 stayed where the potentials put them, and those tagged 2 moved as one body. The undoped stacks' and crystalline oxides' values were calculated beforehand in the DFT code, with the same PAW files. A threshold shift is the vacuum step of a blank, which is the same stack with a layer of HfO₂, less this stack's.", "check_against_measurements": "This method missed its check: for six elements, differences between mean shifts were 0.32 V off, where 0.25 was allowed and predicting no change gives 0.44. That supports a large change's direction, and not its size. The other quantities are unchecked. No measured shift was compared for Ge. No measured shift was compared for Pa.", "limits": "There is no silicon channel, gate metal or fixed charge, and the layer was put at the interface by hand. The potentials have no explicit long-range electrostatics. PET-MAD's energies favour large dipoles more than r²SCAN's do, so it probably exaggerates differences between layers. The slab's free faces can set its gap. The melt's height is fixed by an assumed volume for each oxide, which the added thickness mostly repeats.", "note": "This is one small glass. Its step scatters from glass to glass by 0.6 to 1.2 V, depending on the layer, so only the mean of many is a prediction. A state's shares are as the DFT code divides it among the atoms, and another division would give other shares.", "zero_of_the_shifts": "The blank only adds HfO₂ to HfO₂, which should shift nothing, yet its vacuum step lies 0.26 ± 0.05 V from that of the stack with no layer, for an unknown cause. So the zero of these shifts is unsure by about that much, and those from the blank were mostly more negative than the measured ones. This layer's mean shift is negative from the blank and positive from the stack with no layer, so the calculation doesn't show which way it moves a threshold.", "threshold_shift_of_all_cells_V": {"mean": -0.126, "standard_error": 0.066, "cells": 125, "mean_from_the_stack_with_no_layer": 0.135}, "r2SCAN": {"vacuum_step_hafnia_less_silica_eV": -1.257, "slab_gap_eV": 3.24, "highest_filled_state_shares": {"O": 0.95, "Si": 0.0, "Hf": 0.04, "Ge": 0.0, "Pa": 0.0}, "lowest_empty_state_shares": {"O": 0.08, "Si": 0.0, "Hf": 0.0, "Ge": 0.0, "Pa": 0.91}, "threshold_shift_V": -0.423, "largest_force_left_eV_per_angstrom": 0.117, "dopants": {"Ge": {"effective_coordination_number": 4.14, "oxygen_bond_angstrom": 1.771, "share_of_its_oxygens_on_Si": 0.48, "share_of_its_oxygens_on_Hf": 0.48}, "Pa": {"effective_coordination_number": 5.54, "oxygen_bond_angstrom": 2.196, "share_of_its_oxygens_on_Si": 0.23, "share_of_its_oxygens_on_Hf": 0.85}}, "Si_O_Si_bridges": 40, "oxygens_on_one_Si": 16, "O_O_bonds": 0}, "structure_from_the_learned_potentials": {"cell_angstrom": [10.5, 10.5, 30.0], "elements": "O O Si O O Si O Si Si O O O Si O O O O O O O O O O Si O O O O O Si Si O Si Si O O O O Si O O O O Si Si O Si Si Si O O Si Si O Si O O O Si O O O Si O Si O O Si O O O Si O O Hf O O O Hf O Hf O O O O O O Hf O O Hf O O O O O Hf O Hf O Hf O Hf O Hf Hf O Hf Hf Hf O Hf O O Hf O O Hf O Hf O Hf O O O O O O O O Hf Hf O Hf O O O O Hf O Hf O O O Ge O O Ge Ge O O Ge O O Ge O O O O O Pa Pa O O O Ge O O O", "tags": "1011100100000111101111000110011001011110001000101000001011010010000110101212212112111221121111211222112222122221212121221122122111121112222112121111111111111111111111111", "positions_angstrom": [[6.913, 6.368, 11.157], [4.267, 9.809, 9.106], [2.766, 1.195, 12.168], [9.658, 0.82, 14.35], [1.306, 1.632, 12.748], [1.011, 0.326, 7.059], [6.202, 9.382, 7.186], [7.046, 8.78, 13.514], [4.406, 6.244, 7.528], [1.91, 1.123, 5.958], [3.037, 5.492, 7.919], [6.726, 3.792, 5.498], [10.164, 8.204, 6.946], [1.104, 6.405, 10.199], [7.631, 8.744, 11.985], [5.374, 1.784, 14.254], [9.446, 1.213, 11.748], [7.624, 4.59, 7.916], [2.513, 8.531, 10.491], [1.587, 8.571, 15.911], [3.287, 0.053, 13.171], [2.533, 0.634, 10.673], [8.337, 10.475, 8.177], [10.288, 6.881, 9.488], [7.386, 8.302, 9.225], [1.884, 3.935, 9.693], [5.586, 4.13, 20.924], [5.408, 3.419, 7.78], [9.9, 5.67, 8.482], [2.976, 7.385, 11.556], [4.731, 7.261, 13.715], [10.489, 1.35, 7.765], [3.357, 1.663, 6.484], [1.841, 5.103, 10.801], [8.288, 2.269, 6.845], [1.09, 4.806, 12.228], [3.924, 2.359, 12.052], [3.343, 2.743, 18.826], [7.744, 7.717, 10.728], [9.252, 4.658, 5.994], [2.946, 2.609, 7.766], [0.332, 9.541, 6.333], [4.401, 7.775, 12.203], [2.288, 4.052, 8.094], [7.985, 3.82, 6.526], [8.599, 2.178, 9.48], [8.35, 2.2, 11.103], [4.647, 9.438, 7.565], [2.744, 9.915, 9.65], [0.233, 6.815, 6.312], [1.908, 10.267, 8.284], [6.268, 4.406, 8.77], [8.918, 1.454, 8.083], [4.84, 5.424, 6.162], [9.314, 1.746, 15.658], [10.433, 8.205, 8.561], [1.948, 7.182, 12.837], [6.283, 3.855, 10.248], [7.622, 9.087, 7.84], [9.264, 7.196, 10.669], [4.16, 0.255, 6.712], [5.475, 5.844, 8.736], [10.455, 0.72, 12.916], [4.175, 7.852, 7.318], [10.364, 5.351, 6.95], [8.543, 8.26, 6.787], [1.026, 4.237, 7.093], [1.032, 5.947, 13.428], [10.19, 6.704, 13.931], [4.233, 2.712, 5.568], [6.874, 1.685, 11.668], [5.255, 3.833, 6.184], [2.858, 7.803, 20.397], [6.733, 0.788, 24.441], [7.146, 2.524, 20.382], [6.736, 4.287, 24.451], [1.482, 0.786, 24.442], [8.531, 2.626, 18.837], [2.778, 9.528, 24.073], [3.916, 0.064, 16.048], [6.756, 5.924, 20.264], [9.503, 2.536, 22.682], [2.915, 0.782, 20.312], [8.242, 0.766, 20.512], [8.079, 9.086, 14.745], [9.175, 7.788, 24.494], [6.781, 6.034, 22.49], [3.696, 4.925, 15.883], [2.976, 4.513, 20.358], [6.778, 9.538, 22.484], [3.695, 8.477, 16.727], [0.422, 0.858, 20.802], [5.752, 2.636, 18.906], [8.294, 9.274, 18.9], [6.782, 2.544, 22.488], [3.193, 9.564, 18.404], [9.628, 4.386, 19.12], [1.53, 6.032, 22.49], [2.78, 2.532, 24.075], [6.734, 7.789, 24.443], [6.901, 9.667, 20.405], [3.582, 6.526, 16.922], [8.03, 9.534, 24.068], [4.25, 9.53, 22.682], [0.116, 0.786, 22.968], [8.03, 2.534, 24.072], [1.531, 5.153, 14.81], [8.03, 6.034, 24.075], [2.779, 6.029, 24.077], [0.115, 7.784, 22.969], [3.923, 7.782, 24.5], [9.855, 7.795, 18.759], [3.928, 4.28, 24.502], [0.399, 4.294, 20.791], [5.364, 7.782, 22.972], [5.908, 9.894, 18.682], [4.252, 6.032, 22.689], [9.711, 0.898, 19.057], [1.482, 7.781, 24.445], [0.119, 4.285, 22.972], [5.369, 5.453, 18.848], [1.839, 9.524, 20.282], [9.175, 0.782, 24.493], [9.502, 9.536, 22.676], [5.784, 8.45, 16.645], [3.923, 0.776, 24.495], [1.532, 2.542, 22.488], [5.658, 0.786, 20.822], [9.835, 4.754, 17.112], [5.961, 9.974, 13.566], [7.372, 9.477, 16.958], [5.369, 4.284, 22.976], [0.283, 9.637, 12.994], [1.792, 2.577, 20.323], [6.375, 0.858, 16.71], [4.255, 2.534, 22.688], [1.528, 9.533, 22.486], [9.178, 4.283, 24.496], [5.364, 0.782, 22.97], [8.433, 6.38, 19.196], [1.776, 6.196, 20.436], [1.486, 4.284, 24.45], [8.088, 4.337, 20.563], [9.503, 6.035, 22.686], [0.686, 4.208, 16.201], [9.27, 8.188, 16.822], [6.124, 7.793, 20.771], [4.506, 4.044, 19.446], [6.272, 2.316, 15.751], [8.561, 3.771, 11.6], [4.173, 5.84, 14.169], [4.454, 10.271, 14.413], [7.958, 2.63, 15.387], [9.202, 0.667, 16.899], [7.067, 4.708, 11.58], [5.232, 3.626, 16.22], [4.04, 8.448, 14.638], [6.079, 4.114, 12.898], [3.27, 5.843, 11.034], [6.346, 7.349, 13.839], [10.354, 8.664, 14.933], [4.429, 0.849, 18.549], [2.259, 3.952, 16.857], [0.429, 9.618, 18.822], [0.492, 2.549, 18.832], [5.585, 2.439, 12.61], [0.254, 7.836, 20.804], [0.122, 2.682, 15.601], [0.615, 6.172, 18.821]]}, "structure_after_r2SCAN": {"cell_angstrom": [10.5, 10.5, 30.0], "elements": "O O Si O O Si O Si Si O O O Si O O O O O O O O O O Si O O O O O Si Si O Si Si O O O O Si O O O O Si Si O Si Si Si O O Si Si O Si O O O Si O O O Si O Si O O Si O O O Si O O Hf O O O Hf O Hf O O O O O O Hf O O Hf O O O O O Hf O Hf O Hf O Hf O Hf Hf O Hf Hf Hf O Hf O O Hf O O Hf O Hf O Hf O O O O O O O O Hf Hf O Hf O O O O Hf O Hf O O O Ge O O Ge Ge O O Ge O O Ge O O O O O Pa Pa O O O Ge O O O", "tags": "1011100100000111101111000110011001011110001000101000001011010010000110101212212112111221121111211222112222122221212121221122122111121112222112121111111111111111111111111", "positions_angstrom": [[6.927, 6.513, 11.192], [4.267, 9.809, 9.106], [3.029, 1.403, 12.048], [10.066, 0.996, 14.281], [1.615, 1.886, 12.686], [1.011, 0.326, 7.059], [6.202, 9.382, 7.186], [7.363, 9.04, 13.433], [4.406, 6.244, 7.528], [1.91, 1.123, 5.958], [3.037, 5.492, 7.919], [6.726, 3.792, 5.498], [10.164, 8.204, 6.946], [1.158, 6.47, 10.127], [7.837, 8.951, 11.866], [5.573, 2.033, 14.193], [9.729, 1.47, 11.702], [7.624, 4.59, 7.916], [2.518, 8.659, 10.518], [1.962, 8.822, 15.812], [3.649, 0.299, 13.035], [2.664, 0.789, 10.6], [8.337, 10.475, 8.177], [10.288, 6.881, 9.488], [7.386, 8.302, 9.225], [1.973, 3.998, 9.715], [6.175, 4.513, 20.704], [5.408, 3.419, 7.78], [9.9, 5.67, 8.482], [3.169, 7.557, 11.516], [5.024, 7.544, 13.584], [10.489, 1.35, 7.765], [3.357, 1.663, 6.484], [1.976, 5.241, 10.749], [8.288, 2.269, 6.845], [1.293, 4.978, 12.212], [4.169, 2.571, 11.861], [3.947, 3.101, 18.641], [7.806, 7.807, 10.721], [9.252, 4.658, 5.994], [2.946, 2.609, 7.766], [0.332, 9.541, 6.333], [4.621, 7.999, 12.066], [2.288, 4.052, 8.094], [7.985, 3.82, 6.526], [8.599, 2.178, 9.48], [8.536, 2.354, 11.089], [4.647, 9.438, 7.565], [2.765, 10.003, 9.647], [0.233, 6.815, 6.312], [1.908, 10.267, 8.284], [6.268, 4.406, 8.77], [8.918, 1.454, 8.083], [4.84, 5.424, 6.162], [9.684, 2.003, 15.515], [10.433, 8.205, 8.561], [2.209, 7.367, 12.835], [6.363, 3.937, 10.274], [7.622, 9.087, 7.84], [9.284, 7.169, 10.681], [4.16, 0.255, 6.712], [5.475, 5.844, 8.736], [10.781, 0.954, 12.807], [4.175, 7.852, 7.318], [10.364, 5.351, 6.95], [8.543, 8.26, 6.787], [1.026, 4.237, 7.093], [1.293, 6.126, 13.386], [10.474, 6.909, 13.894], [4.233, 2.712, 5.568], [7.114, 1.819, 11.716], [5.255, 3.833, 6.184], [3.445, 8.164, 20.214], [7.368, 1.175, 24.223], [7.727, 2.898, 20.162], [7.371, 4.674, 24.233], [2.117, 1.173, 24.224], [9.133, 3.018, 18.67], [3.413, 9.915, 23.854], [4.27, 0.354, 15.96], [7.335, 6.311, 20.047], [10.138, 2.923, 22.464], [3.508, 1.147, 20.083], [8.826, 1.125, 20.288], [8.475, 9.324, 14.584], [9.81, 8.175, 24.276], [7.416, 6.421, 22.271], [4.119, 5.222, 15.754], [3.587, 4.915, 20.103], [7.413, 9.925, 22.266], [4.076, 8.759, 16.6], [1.028, 1.237, 20.595], [6.339, 3.011, 18.685], [8.814, 9.522, 18.746], [7.417, 2.931, 22.269], [3.732, 9.889, 18.282], [10.18, 4.801, 18.97], [2.165, 6.419, 22.271], [3.415, 2.919, 23.857], [7.369, 8.176, 24.224], [7.485, 10.029, 20.206], [3.966, 6.806, 16.82], [8.664, 9.921, 23.85], [4.885, 9.917, 22.464], [0.751, 1.173, 22.75], [8.666, 2.921, 23.854], [1.909, 5.399, 14.728], [8.665, 6.422, 23.856], [3.414, 6.417, 23.859], [0.75, 8.172, 22.75], [4.558, 8.169, 24.281], [10.432, 8.166, 18.546], [4.563, 4.667, 24.283], [1.012, 4.67, 20.578], [5.999, 8.169, 22.753], [6.472, 10.226, 18.501], [4.888, 6.419, 22.47], [10.295, 1.288, 18.87], [2.117, 8.169, 24.226], [0.754, 4.672, 22.754], [5.983, 5.821, 18.61], [2.408, 9.88, 20.066], [9.81, 1.169, 24.275], [10.136, 9.923, 22.458], [6.19, 8.768, 16.499], [4.558, 1.164, 24.277], [2.168, 2.929, 22.27], [6.237, 1.168, 20.577], [10.332, 5.068, 16.96], [6.328, 10.266, 13.538], [7.788, 9.77, 16.832], [6.004, 4.671, 22.758], [0.629, 9.876, 12.825], [2.391, 2.963, 20.1], [6.734, 1.171, 16.554], [4.89, 2.922, 22.47], [2.163, 9.92, 22.267], [9.813, 4.67, 24.277], [5.999, 1.169, 22.751], [9.034, 6.734, 19.017], [2.372, 6.563, 20.208], [2.12, 4.672, 24.232], [8.652, 4.716, 20.38], [10.138, 6.422, 22.467], [1.142, 4.413, 16.079], [9.723, 8.527, 16.639], [6.692, 8.165, 20.578], [5.124, 4.406, 19.211], [6.647, 2.617, 15.576], [8.731, 3.958, 11.469], [4.49, 6.114, 14.022], [4.796, 10.589, 14.323], [8.327, 2.846, 15.129], [9.551, 0.988, 16.791], [7.22, 4.859, 11.532], [5.697, 3.974, 16.059], [4.374, 8.74, 14.517], [6.308, 4.267, 12.894], [3.39, 6.03, 10.94], [6.632, 7.627, 13.74], [10.75, 8.896, 14.769], [4.986, 1.179, 18.388], [2.744, 4.107, 16.643], [0.968, 9.999, 18.612], [1.093, 2.89, 18.616], [5.785, 2.627, 12.526], [0.855, 8.224, 20.575], [0.49, 2.93, 15.457], [1.187, 6.543, 18.598]]}, "run_times": ["melt and quench of 2 cells with the learned potential PET-MAD, 64 runs (169 atoms): 3,075 to 6,263 s each on 4 vCPUs (AMD EPYC, Intel Xeon).", "r²SCAN relaxation, 128 runs (169 atoms): 196 to 2,552 s each on 16 vCPUs (AMD EPYC, Intel Xeon).", "HSE06 single point, 4 runs (169 atoms): 433 to 587 s each on 16 vCPUs (AMD EPYC)."]}